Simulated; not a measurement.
{"title": "A matched pair for the selective deposition of Mo: Mo(PhEt)₂, with Si(nPr)(OMe)₃ as the inhibitor, on Mo(110) and on Si₃N₄", "precursor": "Mo(PhEt)₂ [bis(ethylbenzene)molybdenum]", "inhibitor": "Si(nPr)(OMe)₃ [trimethoxy(propyl)silane]", "co-reactant": "H₂ [hydrogen]", "series": ["Selective deposition: each precursor, after Si(nPr)(OMe)₃ [trimethoxy(propyl)silane], on two surfaces. The first is bare Mo(110), and the second is amorphous Si₃N₄ with 4.3 NH₂ and 4.3 NH per nm²", "Selective deposition: Mo(PhEt)₂ [bis(ethylbenzene)molybdenum], after each inhibitor, on two surfaces. The first is bare Mo(110), and the second is amorphous Si₃N₄ with 4.3 NH₂ and 4.3 NH per nm²"], "method": "Plane-wave PAW DFT, on periodic slabs. Learned potentials quenched any glass and proposed the poses and paths, and r²SCAN+rVV10 refined the lowest, so it gives the structures, bond lengths and charges. The other functionals' energies are single points on those structures, with hybrids only where the slab has a gap. A lower pose or path may exist, and only a few sorts of first reaction were searched. On a layer those were up to three sorts at what is left of the surface, and one attack on the inhibitor.", "known_errors": "Such calculations failed our test of whether they predict a measured selectivity. A kinetic rule, which we fixed beforehand, turned their energies into a call of growth on one surface, on the other, or with no selectivity. It was right for 22 of 50 published cases (44%), where always saying “no selectivity” is right for 25. Of the 25 selective cases it got 6 and had 3 backwards, and it called 9 of the other 25 selective. Where all the functionals agreed it was right for 19 of 38. On 24 further cases it got 11, as does that same guess. This tests the slabs, the energies and that rule together, and says nothing of any one energy's accuracy. The simpler comparisons of rates that are given here weren't tested themselves, and neither they nor the methods' agreement should be read as a forecast of whether or where a film grows. Each surface is one small, ideal patch, which is taken to stay as it is. A rate is that of the most reactive site that was found, however scarce, so a face with few such sites can seem as reactive as one with many. Steps, grain boundaries, dirt, later reactions, the precursor's decomposition in the gas and the growth of nuclei are left out, so a ratio of first steps' rates isn't a film's selectivity. This method's transition states missed our check against measurements: r²SCAN+rVV10 put 18 of 19, mostly of small molecules on silicon and metals, lower against the gas than experiments do, and was off by 0.38 eV on average (76% of their mean size, or 3.7 decades in a rate at 250 °C), and rev-vdW-DF2 by 0.30 eV (59%). A second check judged r²SCAN+rVV10's mean errors by pass marks that we fixed beforehand. Its measurements are mostly of small molecules, and its desorptions mostly of weakly bound ones, near 200 K. The 55 free-energy barriers to desorption from metals were 22% off, mostly too high, which passes, but is no better than guessing one value for all (rev-vdW-DF2 was 30% off, mostly too low, and misses). Without Au and Ag r²SCAN+rVV10's error is 32%, which would miss. The 31 on bare oxides and graphite were 18% off, which passes (rev-vdW-DF2 was 29% off, and misses). The 20 prefactors of desorption were 1.5 decades off, mostly too high, which only just passes, but is no better than guessing one value for all. The 16 free-energy barriers to a first reaction on metals were 26% off, mostly too low, which misses (rev-vdW-DF2 was 26% off, mostly too low, and misses). The 14 free-energy barriers to a layer's decomposition on metals were 51% off, mostly too high, which misses, and is no better than guessing one value for all (rev-vdW-DF2 was 50% off, and misses). The worst was four times too high, in a perfect layer that left its fragments no free site, and 3 more layers gave no value. The 10 chances that a precursor reacts at a collision were 4.2 decades off, too high in 8, which misses, and is no better than guessing one value for all (rev-vdW-DF2 was 4.0 decades off, too high in 8, and misses). About half of those references are our estimates from the dose that saturates a face, whereas the calculation is for its best site. The 12 chances that H₂ or CH₄ reacts at a collision with a metal were 1.6 decades off, too high in 12, which passes (rev-vdW-DF2 was 1.0 decades off, too high in 10, and passes). The 43 full layers' densities were 27% off, which misses. On metals the outcome was right for 42 of 43 molecules that react on heating, and 18 of 27 that leave whole, which misses. Another 5 of its slowest cases hadn't ended. No rate was checked for a precursor of Mo, Ru or Hf, on a native oxide, or for any precursor on a layer. The Si₃N₄ slab isn't in its lowest form. The values here count from the slab as it was prepared, unless they say otherwise.", "definitions": "Energies are electronic ones, in eV, with no zero-point term. A binding energy, a top and a reaction energy count from the surface and the molecule apart, and are negative where they lie lower. A reaction's top is its highest saddle, or what stands in for one, and its products may lie higher still. Its barrier is that top above the whole molecule's bound state, as it's given. No barrier was searched between that state and the gas or a path's start, so the desorption barrier is taken as the binding's size. A reaction's values are those of the site where its path was followed, and its product may lie lower at another. A table of the fastest reaction's rates takes each method's own fastest at each temperature. But on a layer each reaction's way in from the gas was followed too, and gives the top where it's the harder step. A layer's loss counts from the intact layer, with any co-reactant apart. It's that of one of the better-held molecules, so a weaker one may go sooner, and the last ones later. A method that has no value for it is given r²SCAN+rVV10's in the fates. Those and the uptakes are a freshly dosed layer's, before any co-reactant. A star marks what is bound to the surface, and ·H a molecule or ligand that has taken up a hydrogen.", "rates": {"about": "Rates are by transition-state theory, from each named method's energies on r²SCAN+rVV10's structures, with a value for each temperature. The spread is the range of the methods' logarithms. rev-vdW-DF2 and optB88-vdW are close kin, so their agreement shows little. Gases are ideal, with their translation, rigid rotation, symmetry number and spin. Calculated vibrations are r²SCAN+rVV10's harmonic ones, of the whole molecule and of the surface's light atoms that it engages. A small imaginary one counts as real, and any under 50 cm⁻¹ is raised to that. Estimated vibrations come from a rule of ours, which turns a gas's rigid motions into soft vibrations and is fitted to calculated ones, so their prefactors are only typical ones. On 919 calculated states, most of them outside that fit, it misses the free energy's thermal part by 12% on average (about 13-fold in a rate at 280 °C), and by far more with bulky ligands, so it's shifted to match a like calculated state where there is one. For a bulky precursor that is bonded or reacting on an insulator's layer, that shift instead comes from fits of ours to how tightly its structure is held, made on about 4,000 calculated states. With each face left out in turn, they miss those states' thermal part by 5% on average (about threefold in a rate at 250 °C). They're less sure in the most crowded states, and at a top that is no saddle. On a conductor's layer the same fits are used, and are less sure, since they were made on insulators. They're corrected there by half of their mean miss on the clean face, for that precursor or else for others. Every site is taken to cover 0.2 nm², to match the calculated one, to ignore its neighbours and to trap each molecule that strikes it while it's empty. Desorption follows from that by detailed balance. “At once” marks a constant over kT/h, about 10¹³ s⁻¹, where this theory fails and no spread is given. A reaction's rate is how fast an unreacted site is converted for good, if that were its only reaction. A product can fall back until its by-product leaves, or until a further step uses it up, which is assumed to take a second. Only the time that a site spends unreacted is counted, so a rate can exceed that step's. A reaction with no barrier, whose product lies below the bound molecule, is taken straight from the gas, with no wait as that molecule, so its rate is an upper limit. A layer's group that leaves as a molecule counts as lost only once it's in the gas. An H atom that splits off an arriving molecule on a metal is assumed not to return. The rate includes the wait for a molecule, so it can't exceed the collisions, and methods that all reach that limit may still differ on the barrier. Tunnelling, other conformers and a weakly bound molecule's free gliding are left out, so the spread isn't the whole error. These are single steps on an ideal face, and not rates of growth.", "celsius": [150, 250, 350], "pressures_Pa": {"precursor": 10, "inhibitor": 100, "co-reactant": 100}}, "surfaces": {"Mo(110)": {"is": "bare Mo(110)", "work_function_eV": {"r²SCAN+rVV10": 4.74}}, "Si₃N₄": {"is": "amorphous Si₃N₄ with 4.3 NH₂ and 4.3 NH per nm²", "note": "This is one patch of 1.2 nm² of one glass, whose sites differ from each other and from other patches'. Its top has tetrahedra that share an edge, which may be unusually reactive.", "slab's_band_edges_from_the_vacuum_eV": {"r²SCAN+rVV10": {"highest_filled": -4.53, "lowest_empty": -0.76}, "HSE06-D3(BJ)": {"highest_filled": -5.15, "lowest_empty": -0.75}}}}, "inhibitor_on_the_clean_surfaces": {"Mo(110)": {"cell": "1.12 nm², 64 atoms before the gas, 3×3 k-points and 540 eV", "doubts": ["Some of these results are doubtful; see the notes after them."], "whole_molecule": {"held_by": "2 bonds between its Si and the face's Mo and 4 bonds between its O and the face's Mo", "shortest_distances_Å": {"its Si to the face's Mo": 2.6, "its O to the face's Mo": 2.15}, "its_most_stretched_bond": "Si–O, by 22%", "bader_charge_of_the_bound_molecule_e": -0.93, "binding_energy_eV": {"r²SCAN+rVV10": -2.03, "rev-vdW-DF2": -1.76, "optB88-vdW": -1.78, "spread": "0.27 eV (13%)"}, "vibrations": "calculated", "desorption": {"log10_prefactor_per_second_at_250_C": 21.5, "log10_rate_constant_per_second": {"r²SCAN+rVV10": [-2.1, 2.4, 5.5], "rev-vdW-DF2": [1.1, 5.0, 7.6], "optB88-vdW": [0.9, 4.8, 7.5], "spread": [3.2, 2.6, 2.1]}}}, "fastest_reaction_by_r²SCAN+rVV10_at_250_C": {"equation": "Si(nPr)(OMe)₃ → Si(nPr)(OMe)₂* + OMe*", "doubts": ["Some of these results are doubtful; see the notes after them."], "sort": "scission of its Si–OMe bond", "lengths_at_its_top_Å": {"Si–O, parting": 2.57}, "bader_charge_of_the_gas's_atoms_at_its_end_e": -1.19, "reaction_energy_eV": {"r²SCAN+rVV10": -3.01, "rev-vdW-DF2": -2.73, "optB88-vdW": -2.78, "spread": "0.28 eV (9%)"}, "vibrations": "calculated", "notes_on_the_results": {"doubts": ["Another proposed path, which might be lower, came to nothing in DFT.", "Its reaction energy is that of a lower form of the product, to which no way was calculated."]}}, "other_reactions": [{"equation": "Si(nPr)(OMe)₃ → SiC₅H₁₃O₂* + CH₂O* + H*, in which further bonds part too", "doubts": ["Some of these results are doubtful; see the notes after them."], "r²SCAN+rVV10": {"reaction_energy_eV": -3.41}, "notes_on_the_results": {"doubts": ["Bonds other than its own changed too, and the energies include that.", "Its reaction energy is that of a lower form of the product, to which no way was calculated."]}}], "notes_on_the_results": {"doubts": ["The bound molecule has a bond far longer than in the gas (Si–O, by 22%), so it's only loosely called whole."]}}, "Si₃N₄": {"cell": "1.16 nm², 105 atoms before the gas, 1×1 k-points and 540 eV", "whole_molecule": {"held_by": "3 hydrogen bonds between its O and the face's H", "shortest_distances_Å": {"its O to the face's H": 2.13}, "bader_charge_of_the_bound_molecule_e": -0.01, "binding_energy_eV": {"rev-vdW-DF2": -0.81, "optB88-vdW": -1.1, "HSE06-D3(BJ)": -0.98, "ωB97M-V": -1.02}, "vibrations": "calculated", "desorption": {"log10_prefactor_per_second_at_250_C": 19.6, "log10_rate_constant_per_second": {"r²SCAN+rVV10": [10.0, 11.8, 13.1], "rev-vdW-DF2": [11.3, 12.9, "at once"], "optB88-vdW": [7.8, 10.1, 11.6], "HSE06-D3(BJ)": [9.3, 11.3, 12.6], "ωB97M-V": [8.8, 10.9, 12.3], "spread": [3.5, 2.8, null]}}}, "fastest_reaction_by_r²SCAN+rVV10_at_250_C": {"equation": "N–H* + Si(nPr)(OMe)₃ → N–Si(nPr)(OMe)₂* + MeOH", "sort": "exchange of its OMe with the face's N–H", "lengths_at_its_top_Å": {"N–H, parting": 1.06, "Si–O, parting": 2.54, "H–O, forming": 1.56, "Si–N, forming": 1.83}, "desorption_barrier_of_the_by_product_eV": {"r²SCAN+rVV10": 0.53, "optB88-vdW": 0.59, "HSE06-D3(BJ)": 0.5, "ωB97M-V": 0.55}, "vibrations": "calculated", "log10_prefactor_per_second_at_250_C": 10.9}}}, "inhibitor_layers": {"Mo(110)": {"form": "a layer of SiC₅H₁₃O₂ and CH₂O from Si(nPr)(OMe)₃, held by Si–Mo and O–Mo bonds (Si(nPr)(OMe)₃ → SiC₅H₁₃O₂* + CH₂O* + ½ H₂)", "doubts": ["Some of these results are doubtful; see the notes after them."], "molecules_in_the_cell": 3, "molecules_per_nm2": 2.0, "height_Å": 6.0, "bonds_to_the_face_of_its_largest_fragment": {"Si–Mo": {"for_each_molecule": 1.0, "mean_Å": 2.5}, "O–Mo": {"for_each_molecule": 1.7, "mean_Å": 2.25}}, "share_of_the_face_hidden_from_above": 0.97, "widest_opening_from_above_Å": 0.8, "widest_opening_with_one_missing_Å": 4.0, "energy_of_adding_the_first_eV": {"r²SCAN+rVV10": -2.9, "rev-vdW-DF2": -2.66, "optB88-vdW": -2.62, "spread": "0.28 eV (10%)"}, "loss_by_heat": {"equation": "C₅H₁₃O₂Si* → C₃H₇* + C₂H₆O₂Si*", "doubts": ["Some of these results are doubtful; see the notes after them."], "reaction_energy_eV": {"r²SCAN+rVV10": 0.28, "rev-vdW-DF2": 0.32, "optB88-vdW": 0.47, "spread": "0.19 eV (68%)"}, "vibrations": "calculated and estimated", "log10_rate_of_crossing_its_top_per_molecule_per_second": {"r²SCAN+rVV10": [3.3, 5.1, 6.4], "rev-vdW-DF2": [3.5, 5.3, 6.6], "optB88-vdW": [2.2, 4.3, 5.7], "spread": [1.3, 1.0, 0.9]}, "notes_on_the_results": {"doubts": ["By r²SCAN+rVV10 at 250 °C its product mostly falls back, so its rate of crossing is an upper limit on its decomposing by this path.", "A stretch of its way has no located saddle, and a higher one may lie there.", "In C₅H₁₃O₂Si* → C₃H₇* + C₂H₆O₂Si* nothing was followed to the gas. Its products lie where the path ended, which may be far above their lowest places. So the molecule may decompose nearly as fast as it crosses that top.", "Its molecules also rest on the face by a fully bonded N, O or S. Scissions at that atom weren't searched, so the layer may go far sooner than this."]}}, "loss_by_H₂": {"equation": "C₅H₁₃O₂Si* + H₂ → C₅H₁₄O₂Si + H*", "doubts": ["An estimate of a top's vibrations is raised by 0.07 eV at 500 K, which is the median excess of the calculated ones in like losses.", "Some of these results are doubtful; see the notes after them."], "reaction_energy_with_the_by_product_in_the_gas_eV": {"r²SCAN+rVV10": 1.07, "rev-vdW-DF2": 1.0, "optB88-vdW": 1.25, "spread": "0.25 eV (23%)"}, "vibrations": "calculated and estimated", "log10_rate_per_molecule_per_second": {"r²SCAN+rVV10": [-9.4, -6.3, -4.6], "rev-vdW-DF2": [-8.6, -6.1, -4.5], "optB88-vdW": [-8.5, -6.0, -4.4], "spread": [0.9, 0.3, 0.2]}, "notes_on_the_results": {"doubts": ["Its top has no imaginary vibration among the atoms that were moved, so it's very flat, or needs more of the face to move.", "Its saddle is very loose, or another motion's.", "A path with a saddle 1.15 eV lower was passed over, for its poorer product or its other stages.", "The layer is crowded, in that its weakest molecule gains 1.0 eV less than a lone one in r²SCAN+rVV10. Any one molecule's loss can relieve that, so a fast loss may only thin the layer."]}}, "notes_on_the_results": {"doubts": ["A lone molecule's first product reacted further as DFT relaxed it, and the layer is of what it became. In a crowded layer that might not happen.", "The program warned of the cell with 4 molecules (density in vacuum)."]}}, "Si₃N₄": {"no_layer": "No layer was built, since by r²SCAN+rVV10 the whole molecule leaves within a second even at 100 °C, and no reaction that was found would leave a lasting product within an hour at 1 kPa and up to 400 °C."}}, "precursor_on_a_full_layer": {"Mo(110)": {"note": "These take the layer as given, though r²SCAN+rVV10 doesn't show it to stay at 150 or 250 or 350 °C.", "cell": "1.54 nm², with 163 atoms in the slab and its layer, 2×2 k-points and a cutoff of 540 eV", "not_searched": ["The products of scission of its Mo–PhEt bond didn't keep their bonds as DFT relaxed them."], "whole_molecule": {"held_by": "no bond or hydrogen bond, going by distances", "shortest_distances_Å": {"its H to an inhibitor's H": 2.14}, "height_of_its_Mo_above_the_undisturbed_layer's_highest_heavy_atom_Å": 1.7, "bader_charge_of_the_bound_molecule_e": 0.04, "binding_energy_eV": {"r²SCAN+rVV10": -0.85, "rev-vdW-DF2": -0.74, "optB88-vdW": -1.1, "spread": "0.36 eV (42%)"}, "vibrations": "estimated", "desorption": {"log10_prefactor_per_second_at_250_C": 18.4, "log10_rate_constant_per_second": {"r²SCAN+rVV10": [9.6, 11.3, 12.5], "rev-vdW-DF2": [10.9, 12.4, "at once"], "optB88-vdW": [6.7, 9.0]}}}, "fastest_reaction_by_r²SCAN+rVV10_at_250_C": {"equation": "Mo(PhEt)₂ → C₁₆H₁₉Mo* + H*, by C–H scission", "doubts": ["Some of these results are doubtful; see the notes after them."], "sort": "scission of one of its C–H bonds", "lengths_at_its_top_Å": {"C–H, parting": 1.59}, "reaction_energy_eV": {"r²SCAN+rVV10": -0.82, "rev-vdW-DF2": -0.49, "optB88-vdW": -0.7, "spread": "0.33 eV (40%)"}, "vibrations": "estimated", "log10_prefactor_per_second_at_250_C": 11.7, "notes_on_the_results": {"doubts": ["By r²SCAN+rVV10 at 250 °C its H could return within a second, so its rate holds only if that H is carried off.", "Its saddle wasn't followed down to the reactants and the products."]}}}}, "precursor_on_a_layer_with_one_molecule_missing": {"Mo(110)": {"note": "These take the layer as given, though r²SCAN+rVV10 doesn't show it to stay at 150 or 250 or 350 °C.", "cell": "1.54 nm², with 138 atoms in the slab and its layer, 2×2 k-points and a cutoff of 540 eV", "not_searched": ["No further reaction was searched, since in the learned potential the precursor reacts freely with the face itself."], "whole_molecule": {"held_by": "bonding of its C to the face's Mo", "shortest_distances_Å": {"its C to the face's Mo": 2.27}, "height_of_its_Mo_above_the_undisturbed_layer's_highest_heavy_atom_Å": -1.1, "bader_charge_of_the_bound_molecule_e": -0.6, "binding_energy_eV": {"r²SCAN+rVV10": -1.32, "rev-vdW-DF2": -1.08, "optB88-vdW": -1.24, "spread": "0.24 eV (18%)"}, "vibrations": "estimated", "desorption": {"log10_prefactor_per_second_at_250_C": 19.0, "log10_rate_constant_per_second": {"r²SCAN+rVV10": [3.2, 6.2, 8.2], "rev-vdW-DF2": [6.1, 8.6, 10.2], "optB88-vdW": [4.2, 7.0, 8.9], "spread": [2.9, 2.4, 2.0]}}}, "other_reactions": [{"equation": "Mo(PhEt)₂ → its products* (C–H parted)", "doubts": ["Some of these results are doubtful; see the notes after them."], "r²SCAN+rVV10": {"reaction_energy_eV": -2.49}, "notes_on_the_results": {"doubts": ["No barrier was found.", "That nothing hinders its way from the gas is the learned potential's finding alone."]}}]}}}